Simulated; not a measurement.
{"formula": "RhTeI", "space_group": "P2_1/m", "property": "effective masses", "method": {"name": "r²SCAN+rVV10 without spin–orbit coupling or phonons, as the bare bands' conductivity masses, averaged over each edge's carriers at 300 K", "program": "The DFT code and BoltzTraP2 26.3.1", "known_error": "We have no test on the edges of a gap that may lie between d levels, whose masses depend strongly on the functional."}, "notes": ["The layers lie in the ab plane.", "A carrier's mass is the harmonic mean over directions.", "The distance to the next band is the least at one k-point, among the states within 0.1 eV of the edge.", "Spin–orbit coupling on its heavy atoms can change the masses markedly.", "Coordinates of k are in the reciprocal axes of the conventional cell.", "The remaining notes are on the crystal's structure and ground state.", "With spin–orbit coupling a gap in r²SCAN+rVV10 is usually too narrow, so it needn't be nearer the real one than the gap without."], "caution": "Some of these results are doubtful; see the notes after them.", "values": {"electron_mass_mₑ": 0.38, "electron_masses_by_direction_mₑ": {"at 9° from the normal to the bc plane": 0.24, "at 9° from c": 0.49, "along b": 0.63}, "electron_mass_within_layers_mₑ": 0.35, "electron_density_of_states_mass_mₑ": 0.73, "effective_density_of_conduction_states_at_300_K_per_cm3": 1.6e+19, "conduction_bottom_at": "near k = (0.45, 0, −0.3)", "distance_to_the_next_conduction_band_eV": 0.43, "hole_mass_mₑ": 1.0, "hole_masses_by_direction_mₑ": {"at 18° from [10−1]": 0.82, "along b": 0.85, "at 23° from the normal to the ab plane": 1.8}, "hole_mass_within_layers_mₑ": 0.87, "hole_density_of_states_mass_mₑ": 2.2, "effective_density_of_valence_states_at_300_K_per_cm3": 8.4e+19, "valence_top_at": "near k = (0.33, 0, 0.22)", "distance_to_the_next_valence_band_eV": 0.35}, "structure": {"cell": {"a": 6.979, "b": 3.864, "c": 6.196, "beta": 92.15}, "sites": [["Rh", "2e", 0.2426, 0.25, 0.006], ["Te", "2e", 0.9192, 0.25, 0.7859], ["I", "2e", 0.59, 0.25, 0.2463]], "relaxed_in": "r²SCAN+rVV10", "starting_structure": "a calculated one from the Alexandria database"}, "ground_state": {"method": "r²SCAN+rVV10", "program": "dft", "energy_above_hull_meV_per_atom": 7, "magnetic_order": "none"}, "notes_on_the_results": {"notes": ["HSE06 puts the valence top at Γ, so the holes' masses may differ from these.", "The remaining notes are on the crystal's structure and ground state.", "The crystal's relaxation moved far from the starting structure.", "The crystal lies 7 meV per atom above another structure of this formula, one from our own calculations in space group F-43m.", "In our tests on compounds of Rh, Ir, Pd, Pt or Au with oxygen or a halogen, so narrow a gap in r²SCAN+rVV10 was typically 45 to 65% narrower than HSE06's, which may itself be too wide."]}, "run_times": {"this_property": ["r²SCAN+rVV10 single point with band energies, 2 runs (6 atoms, 144 k-points): 11 s (bands at 2 k-points) and 20 s (bands at 95 k-points) on 4 vCPUs (Intel Xeon).", "r²SCAN+rVV10 single point with band energies, 4 runs (6 atoms, 144 k-points): from 5 s to 11 s (both of those: bands at 320 k-points) on 16 vCPUs, summing to 36 s.", "BoltzTraP2, band interpolation and Boltzmann transport (6 atoms, 5 bands, 610 irreducible k-points): 10 s on 4 vCPUs (Intel Xeon).", "Together these used 12 vCPU-minutes."]}}